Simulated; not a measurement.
{"material": "amorphous Ti₅₄Bi₄₆ oxide", "nominal_atomic_percent": {"Bi": 16.61, "O": 63.9, "Ti": 19.49}, "how_its_cells_were_made": "The learned potential PET-MAD-S 1.6 cooled 6 melts of about 97 atoms (starting temperature 3300 to 4100 K) at 72 to 89 K/ps, with its pressure corrected to DFT's, to 45% of their starting temperature, and then to 300 K in a few ps. VASP, in r²SCAN+rVV10 without spin, then relaxed each glass's atoms and volume at 0 K. Springs kept the hot anions from pairing. So fast a quench leaves more disorder than a real glass has, and the composition may really crystallise or unmix.", "cell": "Number 1 of 6. One cell's values scatter about the glass's.", "atoms_in_the_cell": {"Bi": 16, "O": 62, "Ti": 19}, "structure": {"method": "A learned potential's quench, last relaxed in r²SCAN+rVV10 by our DFT code.", "cubic_cell_side_angstrom": 10.963, "positions_angstrom": {"Bi": [[2.37, 10.11, 2.56], [4.2, 2.81, 1.24], [5.98, 7.68, 9.79], [7.58, 2.83, 2.41], [3.28, 9.41, 6.68], [8.84, 5.25, 5.51], [10.86, 2.55, 0.89], [9.42, 5.79, 1.61], [9.05, 0.47, 9.33], [1.75, 4.95, 6.48], [9.05, 4.48, 8.98], [0.07, 8.3, 4.25], [5.22, 1.2, 8.6], [7.23, 9.76, 6.51], [5.0, 3.84, 5.42], [10.6, 7.92, 8.16]], "O": [[6.05, 9.82, 4.49], [2.13, 1.27, 2.62], [10.73, 3.88, 5.83], [4.38, 2.24, 3.72], [5.14, 10.55, 7.16], [4.63, 3.4, 10.16], [3.33, 5.85, 9.88], [5.76, 3.99, 1.94], [7.94, 0.1, 3.22], [2.11, 5.92, 4.33], [2.91, 3.31, 5.53], [2.44, 3.79, 8.34], [1.83, 9.38, 9.06], [8.01, 7.41, 10.63], [5.08, 3.09, 7.59], [9.86, 5.89, 7.67], [0.44, 9.44, 6.17], [0.34, 4.68, 1.22], [0.44, 0.94, 8.04], [9.4, 1.14, 5.72], [6.38, 1.54, 5.33], [0.89, 1.3, 5.3], [9.4, 10.21, 7.64], [3.44, 0.22, 4.9], [5.33, 6.34, 0.79], [4.08, 7.96, 8.29], [1.41, 10.28, 0.56], [7.75, 5.05, 2.89], [6.63, 5.74, 5.96], [4.2, 10.57, 10.64], [1.61, 7.17, 7.51], [9.36, 0.53, 0.82], [8.53, 3.24, 4.68], [4.53, 7.84, 5.66], [10.07, 9.23, 10.4], [7.54, 1.27, 7.84], [3.0, 0.92, 8.48], [10.49, 5.65, 3.47], [8.9, 3.64, 0.89], [10.74, 3.2, 9.36], [6.13, 1.55, 0.77], [6.77, 7.98, 7.64], [9.07, 9.02, 2.1], [6.85, 7.41, 3.0], [5.78, 5.79, 8.73], [8.24, 3.76, 7.15], [1.14, 3.33, 3.61], [1.8, 1.69, 10.49], [2.87, 4.99, 1.75], [4.75, 10.94, 2.46], [8.56, 8.74, 4.81], [2.28, 8.56, 4.49], [0.63, 7.78, 1.84], [0.21, 10.21, 3.35], [6.7, 9.4, 1.34], [0.58, 7.09, 9.91], [10.04, 1.88, 2.94], [4.04, 5.39, 6.84], [4.82, 5.67, 3.91], [7.44, 10.18, 10.0], [2.7, 7.97, 0.06], [3.72, 7.61, 2.43]], "Ti": [[2.48, 10.81, 9.99], [5.5, 6.69, 6.9], [3.51, 6.46, 0.87], [8.39, 9.06, 0.3], [0.75, 8.49, 0.23], [4.33, 4.45, 8.77], [2.54, 7.38, 9.15], [3.51, 7.15, 4.14], [6.02, 5.87, 2.55], [10.5, 2.49, 4.69], [5.64, 10.79, 0.88], [10.79, 0.11, 6.57], [1.23, 4.96, 2.9], [2.51, 1.88, 4.3], [7.88, 2.12, 6.22], [1.46, 2.32, 8.85], [7.47, 9.09, 3.37], [5.13, 0.49, 4.26], [9.56, 10.96, 2.5]]}}, "density": {"method": "The volume that VASP's r²SCAN+rVV10 gave after the learned potential's quench.", "known_error": "It was 4% from the measured density (root mean square) in 45 oxide glasses and dense films.", "g_per_cm3": 6.61}, "thermal_conductivity": {"method": "Calculated by the harmonic theory of Allen and Feldman, in r²SCAN+rVV10 without spin, by our plane-wave PAW DFT code. That relaxed the cell's atoms again at its volume, to 0.003 eV/Å, and found its force constants by perturbation theory, at 500 eV and Γ. They were interpolated to 4×4×4 wavevectors, with the long-ranged forces of the Born charges. A mode's diffusivity sums its couplings to the others by the heat flux, and we gave that sum's delta function a Gaussian's standard deviation of 1.1 meV, which is four spacings of the lower half of the modes. The modes have Bose–Einstein statistics, and the structure is frozen at every temperature. Anharmonicity, the long free paths of sound waves, any electrons' heat and a film's interfaces are left out.", "known_error": "It usually reads low, and it failed its check on films. For about 55 bulk oxide glasses at room temperature, it gave a median 0.8 of the measured value, and 0.65 to 1.1 for eight in ten. About a quarter of those were measured as diffusivities, which we multiplied by our own heat capacities. For 19 oxide and nitride films the median was 0.8 too, but that range was 0.5 to 1.6, and it predicted the changes between one laboratory's films no better than assuming none. In–Zn and In–Ga–Zn oxides read 0.45 to 0.75, and no oxide of Hf or Zr could be checked. Other temperatures are nearly unchecked, and the cold values can be much lower still, as Si₃N₄'s was at 100 K.", "cautions": ["Some of these results are doubtful; see the notes after them."], "at_300_k_w_per_m_k": 0.772, "along_x_y_and_z_at_300_k_w_per_m_k": [0.841, 0.745, 0.731], "by_temperature_w_per_m_k": {"100 K": 0.349, "150 K": 0.506, "200 K": 0.625, "250 K": 0.711, "300 K": 0.772, "400 K": 0.849, "500 K": 0.891, "600 K": 0.917}, "notes_on_the_results": {"cautions": ["In this cell, some interpolated modes away from Γ are imaginary, and are left out."]}}, "dielectric_response": {"method": "Perturbation theory in r²SCAN+rVV10 by our DFT code, on a shifted 2×2×2 mesh, with the ions' part from the harmonic modes at Γ. One soft mode can dominate that part in a cell.", "known_error": "These weren't themselves checked against measurements. In 356 oxide cells both constants were a median 2% above those of a method in VASP, whose static constant erred by about 25% against measured oxides. That one was 1.6 to 1.8 times too high for five of nine films with much La or Zr, and only 0.4 to 0.6 of the four highest measured constants, those of Nb₂O₅, SrTa₂O₆, LaLuO₃ and a bismuth borate.", "electronic_dielectric_constant": 5.58, "static_dielectric_constant": 41.6, "mean_born_charges_e": {"Bi": 4.51, "O": -2.72, "Ti": 5.06}}, "run_times": ["r²SCAN+rVV10 relaxation, perturbation theory with a field and Allen–Feldman sums in our DFT code (97 atoms): 610 s on 16 vCPUs (AMD EPYC)."]}